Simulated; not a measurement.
{"material": "amorphous Y₀.₈Ta₀.₂O₁.₇ on 4H-SiC", "family": "amorphous insulators on GaN and silicon carbide", "design": {"channel": "4H-SiC", "host": "Y", "guest": "Ta", "share": 0.2, "nitrogen": 0}, "what": "one cell of amorphous Y₀.₈Ta₀.₂O₁.₇", "formula": "Ta7Y29O61", "method": "Quenched from the melt with the learned potential PET-MAD, which also gave the vibrations, and relaxed with its cell in r²SCAN (our DFT code). The gap with vibrations is from one snapshot, so its difference from the gap at rest is noisy. A gap is at Γ. It passes over one filled level for every 20 anions, and up to as many empty ones that are spread over fewer than ten atoms. The optical permittivity is from r²SCAN in VASP.", "check_against_measurements": {"summary": "Barriers for holes were compared with 18 photoemission values from three groups, mostly of simple oxides on GaN. A change of insulator within one group's values was 0.63 eV off, against 1.03 eV for predicting no change, but among the metal oxides alone it was hardly better than predicting no change. Barriers for electrons failed the same check (1.6 eV off, no better than no change), and oxynitrides, the interface's own dipole and the other properties are unchecked.", "properties": {"barrier for holes": {"bar": "missed, with an error in a change of 0.63 eV, where 0.5 was allowed and predicting no change gives 1.03", "least_change_taken_as_resolved": "0.65 eV"}}, "failed": {"barrier for electrons": "an error in a change of 1.63 eV, against a bar of 0.50 and 1.60 for predicting no change"}}, "known_limit": "Against 12 measured cases on GaN and SiC, ten of this method's conduction edges were within about 0.8 eV, as often high as low. MgO's was about 3 eV too low, and that of an oxide of Al and Ti 1.5 eV too high. So a change in the barrier for electrons between insulators was no better than predicting none.", "caveats": ["By our own rule, a cell is partly crystallised if its cations' strongest Bragg peak is over half a perfect crystal's. Glassy ones have 0.15 to 0.4 of it, and some lie between.", "The hybrid's gaps of these glasses can miss those of real films by about 2 eV either way. Silica's is 9.9 eV against a measured 8.9 (Afanas'ev and Stesmans, 2000), and MgO's barriers on GaN are 2.3 eV for holes and 0.1 for electrons, against a measured 1.2 and 2.8 (Supardan and colleagues, 2019)."], "quench_ps": 14.1, "partly_crystallised": false, "density_g_cm3": 5.969, "optical_permittivity_zz": 4.012, "gap_ev": {"r2scan": 4.255, "hse06": 5.335, "dielectric_dependent_pbe0": 6.094, "dielectric_dependent_pbe0_with_vibrations": 5.781}, "cations": {"Ta": {"anions_around": 6.0, "median_bond_angstrom": 1.987}, "Y": {"anions_around": 6.69, "median_bond_angstrom": 2.319}}, "largest_force_left_ev_angstrom": 0.056, "structure_from_learned_potential": {"lattice_angstrom": [[11.025, 0.0, 0.0], [0.0, 11.025, 0.0], [0.0, 0.0, 11.025]], "sites_fractional": [["O", 0.3879, 0.4247, 0.2074], ["Y", 0.2208, 0.207, 0.7462], ["O", 0.7194, 0.8371, 0.5944], ["O", 0.5216, 0.0741, 0.3368], ["Y", 0.8976, 0.6618, 0.3618], ["O", 0.7512, 0.1122, 0.5836], ["O", 0.8339, 0.0151, 0.7945], ["Y", 0.412, 0.7048, 0.0417], ["O", 0.5529, 0.3114, 0.3788], ["O", 0.5888, 0.6672, 0.1336], ["O", 0.4598, 0.5536, 0.4547], ["O", 0.449, 0.8295, 0.8865], ["O", 0.4673, 0.893, 0.6368], ["O", 0.288, 0.3079, 0.4013], ["Ta", 0.7621, 0.0389, 0.9651], ["Y", 0.763, 0.428, 0.5381], ["O", 0.7101, 0.8774, 0.9977], ["O", 0.2826, 0.6717, 0.6472], ["Y", 0.6052, 0.9207, 0.2226], ["Y", 0.1137, 0.8615, 0.5929], ["O", 0.2788, 0.0704, 0.3289], ["O", 0.0429, 0.2481, 0.5962], ["Y", 0.1196, 0.1386, 0.4318], ["Y", 0.1109, 0.8825, 0.9102], ["Y", 0.0938, 0.6484, 0.1047], ["O", 0.1767, 0.5331, 0.368], ["O", 0.7852, 0.2736, 0.4035], ["O", 0.4682, 0.2224, 0.0633], ["O", 0.4237, 0.9255, 0.1186], ["O", 0.0693, 0.3124, 0.3239], ["O", 0.9926, 0.0144, 0.3168], ["O", 0.9919, 0.0258, 0.5851], ["Y", 0.4278, 0.3708, 0.5373], ["Ta", 0.2114, 0.3978, 0.2588], ["O", 0.6748, 0.0916, 0.1062], ["Y", 0.2559, 0.902, 0.2343], ["Y", 0.6064, 0.198, 0.7371], ["O", 0.0409, 0.5497, 0.6811], ["O", 0.2111, 0.7085, 0.942], ["Y", 0.0854, 0.1652, 0.0363], ["Y", 0.3132, 0.6745, 0.4017], ["O", 0.7305, 0.0283, 0.3534], ["O", 0.261, 0.4002, 0.6493], ["O", 0.2452, 0.8526, 0.4448], ["O", 0.8298, 0.3034, 0.698], ["Y", 0.8895, 0.3784, 0.2511], ["Y", 0.6087, 0.532, 0.805], ["O", 0.719, 0.4511, 0.9439], ["O", 0.9157, 0.0326, 0.0498], ["O", 0.0604, 0.7833, 0.2539], ["Y", 0.8426, 0.941, 0.4855], ["Y", 0.5664, 0.5148, 0.278], ["Y", 0.0945, 0.4283, 0.5278], ["O", 0.9637, 0.7916, 0.0342], ["O", 0.9988, 0.7939, 0.7595], ["Y", 0.3389, 0.3635, 0.0006], ["O", 0.4164, 0.2203, 0.8167], ["Ta", 0.377, 0.7903, 0.7334], ["Y", 0.8968, 0.3645, 0.8945], ["O", 0.5894, 0.3948, 0.6616], ["Y", 0.6558, 0.29, 0.0595], ["O", 0.1241, 0.9639, 0.1032], ["Y", 0.7813, 0.6794, 0.0549], ["Ta", 0.9145, 0.6448, 0.7661], ["O", 0.2418, 0.0845, 0.582], ["Y", 0.3949, 0.0021, 0.485], ["Ta", 0.9615, 0.9077, 0.184], ["O", 0.7065, 0.5946, 0.4093], ["Ta", 0.9119, 0.1499, 0.689], ["Y", 0.2095, 0.5345, 0.7962], ["Y", 0.4074, 0.21, 0.2579], ["O", 0.0058, 0.1831, 0.8307], ["O", 0.4925, 0.8179, 0.3762], ["O", 0.2316, 0.2478, 0.1476], ["O", 0.1729, 0.472, 0.1095], ["Y", 0.5902, 0.7162, 0.5157], ["O", 0.7448, 0.2103, 0.9041], ["O", 0.761, 0.6957, 0.8543], ["Y", 0.6573, 0.8549, 0.7796], ["O", 0.2932, 0.7037, 0.2015], ["O", 0.9255, 0.4821, 0.4381], ["O", 0.9147, 0.5734, 0.1805], ["O", 0.7897, 0.5667, 0.6731], ["Ta", 0.654, 0.1636, 0.431], ["O", 0.9649, 0.563, 0.9074], ["O", 0.2375, 0.8889, 0.7524], ["O", 0.1785, 0.3562, 0.8861], ["O", 0.5335, 0.6875, 0.7106], ["O", 0.4161, 0.5313, 0.9127], ["O", 0.7025, 0.4079, 0.1996], ["O", 0.8121, 0.8247, 0.2382], ["Y", 0.4211, 0.0506, 0.9512], ["O", 0.5202, 0.1619, 0.5582], ["O", 0.2214, 0.0758, 0.9115], ["O", 0.9633, 0.7824, 0.4975], ["O", 0.5963, 0.033, 0.8531], ["O", 0.9312, 0.2951, 0.0729]]}, "structure_after_r2scan": {"lattice_angstrom": [[10.903, -0.347, 0.176], [-0.347, 11.296, 0.076], [0.176, 0.076, 10.902]], "sites_fractional": [["O", 0.3836, 0.4307, 0.1952], ["Y", 0.2174, 0.2076, 0.7446], ["O", 0.7189, 0.836, 0.5863], ["O", 0.5204, 0.0804, 0.3377], ["Y", 0.8961, 0.6735, 0.3704], ["O", 0.7565, 0.1149, 0.5827], ["O", 0.8428, 0.0003, 0.788], ["Y", 0.4113, 0.702, 0.0438], ["O", 0.5502, 0.3137, 0.3746], ["O", 0.5848, 0.6563, 0.1262], ["O", 0.4578, 0.5538, 0.4465], ["O", 0.4509, 0.8257, 0.8841], ["O", 0.4704, 0.8859, 0.6287], ["O", 0.2848, 0.2961, 0.4007], ["Ta", 0.7734, 0.0317, 0.9577], ["Y", 0.7594, 0.4357, 0.5318], ["O", 0.7087, 0.8745, 0.9898], ["O", 0.2817, 0.6623, 0.6512], ["Y", 0.6057, 0.9293, 0.2259], ["Y", 0.111, 0.8796, 0.5956], ["O", 0.2785, 0.0647, 0.3314], ["O", 0.0511, 0.2435, 0.5978], ["Y", 0.1234, 0.1448, 0.4296], ["Y", 0.1153, 0.8861, 0.9125], ["Y", 0.0889, 0.6522, 0.1084], ["O", 0.1959, 0.5167, 0.3897], ["O", 0.7836, 0.2859, 0.3979], ["O", 0.4817, 0.2112, 0.0666], ["O", 0.4264, 0.9212, 0.1168], ["O", 0.0621, 0.3096, 0.3354], ["O", 0.9947, 0.0189, 0.315], ["O", 0.9892, 0.0331, 0.5841], ["Y", 0.424, 0.3762, 0.5314], ["Ta", 0.2104, 0.3963, 0.2638], ["O", 0.6855, 0.0819, 0.1009], ["Y", 0.2581, 0.8976, 0.2405], ["Y", 0.6115, 0.2211, 0.7491], ["O", 0.0282, 0.5188, 0.7256], ["O", 0.2118, 0.7001, 0.9405], ["Y", 0.0832, 0.1827, 0.0272], ["Y", 0.3152, 0.6753, 0.4062], ["O", 0.7294, 0.0393, 0.3548], ["O", 0.2594, 0.397, 0.6551], ["O", 0.2493, 0.849, 0.452], ["O", 0.8372, 0.3084, 0.682], ["Y", 0.9055, 0.4006, 0.2391], ["Y", 0.6042, 0.5354, 0.801], ["O", 0.6848, 0.396, 0.9015], ["O", 0.9269, 0.0294, 0.043], ["O", 0.0583, 0.7886, 0.2569], ["Y", 0.8432, 0.9495, 0.4784], ["Y", 0.571, 0.5091, 0.2694], ["Y", 0.0828, 0.4271, 0.5425], ["O", 0.9676, 0.7966, 0.0349], ["O", 0.0066, 0.7825, 0.7617], ["Y", 0.3652, 0.3478, 0.9902], ["O", 0.4178, 0.2279, 0.8247], ["Ta", 0.3748, 0.7852, 0.7329], ["Y", 0.899, 0.3679, 0.8727], ["O", 0.5842, 0.4046, 0.6517], ["Y", 0.6838, 0.2747, 0.0618], ["O", 0.1364, 0.9625, 0.1052], ["Y", 0.7819, 0.6925, 0.0601], ["Ta", 0.9084, 0.6407, 0.7799], ["O", 0.2382, 0.0797, 0.5873], ["Y", 0.3935, 0.0054, 0.4929], ["Ta", 0.9702, 0.9127, 0.1837], ["O", 0.7056, 0.5928, 0.4094], ["Ta", 0.9079, 0.1505, 0.6869], ["Y", 0.2221, 0.526, 0.8057], ["Y", 0.4057, 0.2104, 0.2586], ["O", 0.007, 0.1922, 0.8272], ["O", 0.494, 0.8143, 0.3698], ["O", 0.2314, 0.2551, 0.1466], ["O", 0.1107, 0.4669, 0.1502], ["Y", 0.5879, 0.7144, 0.51], ["O", 0.7678, 0.1933, 0.8868], ["O", 0.7497, 0.6914, 0.8551], ["Y", 0.6552, 0.858, 0.7745], ["O", 0.2826, 0.6999, 0.2032], ["O", 0.9337, 0.4979, 0.4394], ["O", 0.9032, 0.5942, 0.1889], ["O", 0.7935, 0.5678, 0.6727], ["Ta", 0.6552, 0.1688, 0.4326], ["O", 0.9236, 0.5658, 0.9347], ["O", 0.2437, 0.8859, 0.7514], ["O", 0.1856, 0.3483, 0.9049], ["O", 0.5302, 0.6873, 0.7075], ["O", 0.4105, 0.5303, 0.9095], ["O", 0.7121, 0.416, 0.1836], ["O", 0.81, 0.8345, 0.2405], ["Y", 0.4237, 0.0462, 0.9504], ["O", 0.5265, 0.1654, 0.566], ["O", 0.2158, 0.0772, 0.9064], ["O", 0.9632, 0.7995, 0.4984], ["O", 0.597, 0.0364, 0.8472], ["O", 0.9134, 0.2978, 0.0628]]}, "run_times": ["r²SCAN and HSE06 on the channel's crystal in our DFT code (8 atoms): 8 s on 16 vCPUs (Intel Xeon).", "melt, quench and vibrations of the glass with PET-MAD, 6 runs (97 atoms): 1,615 to 3,636 s each on 4 vCPUs (AMD EPYC).", "r²SCAN relaxation of the glass in our DFT code, 6 runs (97 atoms): 122 to 611 s each on 16 vCPUs (AMD EPYC, Intel Xeon).", "levels of the glass in our DFT code, once with HSE06 and twice with dielectric-dependent PBE0, 6 runs (97 atoms): 213 to 469 s each on 16 vCPUs (AMD EPYC, Intel Xeon).", "melt and quench of the insulator on the channel with PET-MAD, 10 runs (272 atoms): 866 to 3,555 s each on 16 vCPUs (AMD EPYC).", "r²SCAN relaxation of the stack in our DFT code, 10 runs (368 atoms): 270 to 540 s each on 16 vCPUs (Intel Xeon)."]}